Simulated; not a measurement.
{"formula": "La3CuAg3", "space_group": "Imm2", "property": "orbital make-up of the electronic states", "method": {"name": "r²SCAN, with Löwdin's projections of the states", "program": "our DFT code", "known_error": "In our tests on 61 crystals, our DFT code and VASP agreed within 0.05 eV on a centre and 1 point on a share nine times in ten, but another choice of orbitals often changes a share by 10 to 60% of itself, and typically moves a centre by 0.1 eV, or by 0.3 for an early metal's d and 0.7 for a metal's p."}, "notes": ["Our DFT code projects the states on free atoms' orbitals, made orthogonal by Löwdin's method, and our own script averages over energy, so counts and shares are approximate.", "A shell's centre is the mean energy of the middle 80% of its filled states, over all its element's atoms, and its marks are the means around their 10% and 90% points. Its count includes its share of the bonds, so a formally empty shell has one too.", "Energies are from the Fermi level, and states are counted down to −12 eV, or −17 for La 5d. A shell may have gaps between its marks, so its centre is a mean and needn't be a level. Weight in a distant band can pull a mark far out, and the centre too.", "Densities of states are of both spins, and are converged to about 5%, except beside narrow peaks and in dips. Those at the Fermi level are averaged over about 0.1 eV, so beside a steep edge they take in its tail.", "The rest of the states lies in shells that aren't named, such as most elements' outer s, or in no orbital, as between the atoms. Most metals' empty p shells aren't projected on, so their neighbours' counts and shares take in part of that weight.", "The d shell of La is wide enough to take in part of the neighbours' states, so its weight in the filled states and at the Fermi level can be too high.", "The f shell of La is empty in the free atom, so its count is mixed in from other states, and its weight in the filled states and at the Fermi level depends much on the projection."], "caution": "The crystal's structure or ground state is in some doubt; see the notes after the results.", "structure": {"cell": {"a": 3.923, "b": 4.662, "c": 20.085}, "sites": [["La", "2a", 0, 0, 0], ["La", "2a", 0, 0, 0.3722], ["La", "2b", 0, 0.5, 0.1788], ["Cu", "2b", 0, 0.5, 0.6159], ["Ag", "2a", 0, 0, 0.5486], ["Ag", "2a", 0, 0, 0.8228], ["Ag", "2b", 0, 0.5, 0.744]], "relaxed_in": "r²SCAN", "starting_structure": "a calculated one from the Alexandria database"}, "values": {"filled_shells": {"La 5d": {"electrons_per_atom": 2.3, "centre_eV": -1.65, "lower_mark_eV": -4.9, "upper_mark_eV": -0.2}, "La 4f": {"electrons_per_atom": 0.1, "centre_eV": -1.63, "lower_mark_eV": -5.3, "upper_mark_eV": -0.1}, "Cu 3d": {"electrons_per_atom": 9.7, "centre_eV": -2.97, "lower_mark_eV": -3.7, "upper_mark_eV": -2.6}, "Ag 4d": {"electrons_per_atom": 9.7, "centre_eV": -5.22, "lower_mark_eV": -5.8, "upper_mark_eV": -4.4}}, "states_at_the_fermi_level_per_eV_per_atom": 0.76, "mean_states_per_eV_per_atom_in_ranges_from_the_fermi_level": {"−1.5 to 0 eV": 0.58, "−0.3 to 0 eV": 0.8, "0 to 0.3 eV": 0.8, "0 to 1.5 eV": 1.13}, "shares_at_the_fermi_level_percent": {"La 5d": 68, "La 4f": 6, "Ag 4d": 2, "Cu 3d": 1, "the rest": 22}, "states_at_the_fermi_level_per_eV_per_atom_of_its_element": {"La 5d": 1.21, "La 4f": 0.11, "Cu 3d": 0.067, "Ag 4d": 0.038}}, "ground_state": {"method": "r²SCAN", "program": "our DFT code", "energy_above_hull_meV_per_atom": 24, "magnetic_order": "ferromagnetic", "kind_of_order_is_decided_in_this_method": false}, "notes_on_the_results": {"notes": ["Within 1.5 eV of the Fermi level the density of states, per eV and atom and averaged over about 0.1 eV, is highest (1.41) at +0.75 eV. Within 1.5 eV of the Fermi level it is lowest (0.32) at −1.45 eV.", "The remaining notes are on the crystal's structure and ground state.", "The magnetic order is undecided, since a rougher run with opposed spins, which are slight within the atomic spheres, ended near or below parallel spins and wasn't followed up. DFT often gives a metal weak moments that the real one lacks, so this one's may not be real."]}, "run_times": {"this_property": ["Our DFT code, r²SCAN single point with density of states (7 atoms, 9×9×9 k-mesh, 17×17×17 k-mesh for the density of states, spin-polarised): 4.5 min on 16 vCPUs (AMD EPYC)."]}}